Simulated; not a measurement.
{"fragment": "CH4", "formula": "CH4", "face": "Ru(10-15)", "about": "Part of a network of reactions for the thermal atomic layer deposition of Ru on itself. The slab was cut from the crystal at rev-vdW-DF2's lattice (a = 2.711, c = 4.276 Å), and is 7.2 Å thick, with its lowest 50% of atoms held. It has narrow (0001) terraces, between steps of both close-packed sorts. In rev-vdW-DF2's tests of this slab with Cl, CO and an adatom, a finer k-mesh than the energies' moved an energy of adsorption by up to 0.01 eV (0.6%), a wider cell (where the site was the same) by 0.01 eV (0.6%), and more held layers by 0.13 eV (7.0%), where the percentages are of those energies' mean size.", "method": "Plane-wave PAW DFT. rev-vdW-DF2 made the structures and vibrations, from starts that learned potentials proposed, and r²SCAN+rVV10, optB88-vdW and RPBE are single points on those structures. optB88-vdW is close kin to rev-vdW-DF2, so their agreement shows little, and RPBE has no dispersion, so it binds large fragments too weakly. A star marks what is adsorbed. Each fragment is alone in its cell on a clean face, where a film that grows is crowded and rough. Energies are electronic, with no zero-point energy unless they say so. The slab is Ru80, with its lowest 40 atoms held, in a cell of 1.35 nm² by 25 Å, with a dipole correction. Its k-mesh is 2×2 shifted for structures and 3×3 for energies, which are extrapolated from a Gaussian smearing of 0.2 eV. Each energy had a search for lower electronic states. rev-vdW-DF2's also tested for a magnet, and the other methods have spin only where it found one. Free molecules and solids were relaxed in rev-vdW-DF2 too, in cells and meshes of their own, and each method has one cutoff for them and the slab. Atoms count as bonded within 1.22 times the sum of their covalent radii plus 0.1 Å, and hollows of different stacking aren't told apart. Wavenumbers are with the slab held still, so by the reduced mass the stretch of a bond to one of its atoms is too low, by up to about half where that atom is much the lighter.", "search": "The learned potential PET-MAD relaxed 32 starts, which were made by docking it at random sites. It then tried 16 changes to the lowest. Another learned potential relaxed 96 more starts. DFT relaxed 5 of the proposed structures.", "known_errors": ["Against 9 binding energies of H, O and small molecules on Ru, Rh and Ir, derived from measurements, the mean absolute error was 0.33 eV (29% of the mean size) in rev-vdW-DF2, 0.49 (43%) in r²SCAN+rVV10, 0.33 (29%) in optB88-vdW and 0.29 (25%) in RPBE. In rev-vdW-DF2, all of them were too strong. RPBE's error is mostly that of NH₃ and two alkanes, which it binds too weakly or not at all. In rev-vdW-DF2, 7 differences between them of over 0.2 eV (0.61 on average) were 25% off, and 100% had the right sign. So rev-vdW-DF2 missed our pass mark (0.2 eV and 25%, with differences under 50% off and 85% right in sign). Trends between faces are barely tested. No measured case had a halogen, a precursor or a large ligand, or was on Mo or a compound.", "A random 75 early fragments were searched again, about three times as hard and from another seed. In rev-vdW-DF2 that found a state over 0.1 eV lower (3% of a mean formation energy) in 6 of them, by at most 0.8 eV. The larger ones among them had had about 50 to 65 starts on PET-MAD, where later ones have 112."], "adsorption_energy_eV": {"reaction": "CH4(g) → CH4*", "rev-vdW-DF2": -0.3, "r²SCAN+rVV10": -0.43, "optB88-vdW": -0.31, "RPBE": 0.09, "range": "0.52 eV, 184% of their mean size (0.13 eV without RPBE)", "signs": "differ, but only by RPBE's"}, "desorption": {"about": "Whole, by detailed balance with an ideal gas, assuming that every collision sticks with no barrier, on 15 sites a nm². It may react sooner. The adsorbate's atoms vibrate harmonically on a rigid slab, with imaginary modes and those under 50 cm⁻¹ raised to that, which understates the entropy of what is loosely bound.", "°C": [200, 300, 400], "rev-vdW-DF2_zero_point_change_on_adsorbing_eV": 0.01, "free_energy_of_adsorption_at_10_Pa_eV": {"rev-vdW-DF2": [0.61, 0.8, 0.98], "r²SCAN+rVV10": [0.48, 0.66, 0.84], "optB88-vdW": [0.61, 0.79, 0.97]}, "log10_rate_constant_per_s": {"rev-vdW-DF2": [10.8, 11.3, 11.5], "r²SCAN+rVV10": [9.4, 10.1, 10.5], "optB88-vdW": [10.8, 11.2, 11.5], "range": [1.4, 1.2, 1.0]}, "unbound_at_this_structure_or_too_weakly_bound_for_a_rate_in": ["RPBE"]}, "in_rev-vdW-DF2": {"bonded": "no bond to the slab", "bonds_to_the_slab_Å": "none, and the nearest contact is 2.15 Å", "own_bonds_Å": {"C1–H2": 1.12, "C1–H3": 1.1, "C1–H4": 1.1, "C1–H5": 1.11}, "bader_charge_e": 0.02, "bader_charges_e": {"C1": -0.08, "H2": -0.0, "H3": 0.04, "H4": 0.04, "H5": 0.02}, "work_function_eV": {"clean": 4.87, "with_it": 4.53}, "largest_move_of_a_slab_atom_Å": 0.03, "wavenumbers_cm-1": "45 67 94 170 213 280 1170 1292 1316 1441 1503 2742 2850 3008 3070", "poses_and_their_eV_above_it_on_the_structures_mesh": [["no bond to the slab", 0.0], ["no bond to the slab", 0.06]], "structure_Å": "C1 0.00 0.00 2.41; H2 1.03 0.12 1.98; H3 0.00 -0.91 3.01; H4 -0.20 0.89 3.01; H5 -0.81 -0.09 1.65"}, "run_times": ["a search for a fragment's poses with the learned potential PET-MAD (85 atoms): 145 s on 16 vCPUs (AMD EPYC).", "relaxations with a learned potential, and not DFT (85 atoms): 16 s on one shared H100.", "rev-vdW-DF2 relaxation of a slab, 6 runs (80 to 85 atoms): 45 to 621 s each on 16 vCPUs (AMD EPYC, Intel Xeon).", "rev-vdW-DF2 single point on a slab, with a search for lower electronic states, 3 runs (80 to 85 atoms): 31 to 529 s each on 16 vCPUs (AMD EPYC, Intel Xeon).", "r²SCAN+rVV10 single point on a slab, with a search for lower electronic states, 2 runs (80 to 85 atoms): 170 to 202 s each on 16 vCPUs (AMD EPYC).", "optB88-vdW single point on a slab, with a search for lower electronic states, 2 runs (80 to 85 atoms): 45 to 239 s each on 16 vCPUs (AMD EPYC, Intel Xeon).", "RPBE single point on a slab, with a search for lower electronic states, 2 runs (80 to 85 atoms): 39 to 156 s each on 16 vCPUs (AMD EPYC, Intel Xeon).", "rev-vdW-DF2 force constants of an adsorbate by finite differences in the DFT code (85 atoms): 2,358 s on 16 vCPUs (Intel Xeon)."]}